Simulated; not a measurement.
{"formula": "SrCN2", "space_group": "R-3m", "property": "an insulator's quasiparticle gap, as photoemission measures it", "method": {"name": "G₀W₀, starting from the crystal as relaxed in r²SCAN", "program": "dft", "settings": {"start": "PBE"}, "as_run": ["G₀W₀ from PBE, by the DFT code, on the structure that r²SCAN relaxed in the DFT code, with the screening's full dependence on frequency and without spin–orbit coupling or phonons."], "by_quantity": ["band gap, least direct gap: G₀W₀ from PBE"], "in_general": "One step of many-body perturbation theory corrects a starting functional's band edges for screened exchange and correlation. Excitons, phonons and spin–orbit coupling, which usually lower absorption edges, are left out. Started from r²SCAN it averaged 0.1 eV above 24 simple solids' measured gaps, and started from HSE06 0.3, scattering by 0.2. From r²SCAN, shallow filled d levels left gaps too narrow, by 1.4 eV in CuCl and 0.5 in ZnO, probably partly because our basis is incomplete. The DFT code calculates the quasiparticle levels. Our own scripts extrapolate them in plane waves and k-points, interpolate the corrections onto the crystal's denser bands, and for heavy atoms may estimate spin–orbit coupling from its effect in r²SCAN.", "caveats": ["One step of GW depends on its start. From PBE it usually leaves gaps too narrow, most with shallow filled d levels, or where it more than doubles PBE's gap."]}, "notes": ["G₀W₀ from PBE, by the DFT code, on the structure that r²SCAN relaxed in the DFT code, with the screening's full dependence on frequency and without spin–orbit coupling or phonons."], "values": {"band_gap_by_G₀W₀_from_PBE_in_eV": 5.3, "least_direct_gap_by_G₀W₀_from_PBE_in_eV": 6.25, "excess_of_the_least_direct_gap_over_the_band_gap_by_G₀W₀_from_PBE_in_eV": 0.95}, "structure": {"cell": {"a": 3.973, "c": 15.095}, "sites": [["Sr", "3a", 0, 0, 0], ["C", "3b", 0, 0, 0.5], ["N", "6c", 0, 0, 0.4185]], "relaxed_in": "r²SCAN", "starting_structure": "a measured one from the Crystallography Open Database"}, "notes_on_the_results": {"notes": ["Band gap by G₀W₀: 5.30 eV, indirect, from the zone-boundary point k = (0, 0, 1.5) to Γ. The least direct gap is 6.25 eV, at a point near k = (0.02, 0, 0.67). Here k is in the reciprocal axes of the conventional cell.", "In PBE, G₀W₀'s two edge states lie 3.26 eV apart. With bare exact exchange in place of PBE's exchange and correlation they would lie 10.6 eV apart, so screening takes back 5.3 eV. The quasiparticles' weights Z are 0.78 at the top and 0.85 at the bottom.", "Convergence: 128 k-points, with the screening and the empty bands cut off at 100 eV, give an unconverged 4.76 eV. Extrapolating the mesh, from 32 and 128 points, changes that by 0.00 eV. Extrapolating the basis, by runs with harder PAW files and cutoffs of up to 400 eV on a coarser mesh, and by a remainder that is fitted to higher cutoffs in small cells, changes it by +0.54 eV. The numerical error is about ±0.06 eV, mostly from the basis.", "Spin–orbit coupling changes r²SCAN's gap by under 0.02 eV."], "on_the_method": {"caveats": ["The numerical error is about ±0.06 eV, mostly from the basis."], "uncertainty_of_the_calculation": {"band gap": "0.06 eV"}}}, "run_times": {"this_calculation": ["G₀W₀@PBE quasiparticle energies with their ground state, 6 runs (4 atoms): from 2 s (2×2×2 k-mesh, 168 bands, 100 eV screening cutoff) to 2.9 min (2×2×2 k-mesh, 1,261 bands, 400 eV screening cutoff) on 4 vCPUs (AMD EPYC), summing to 5.0 min.", "r²SCAN single point with band energies, 2 runs (4 atoms, 196 k-points): 4 s (bands at 12 k-points) and 4 s (bands at 1 k-point) on 4 vCPUs (AMD EPYC).", "r²SCAN+SOC single point with band energies (4 atoms, 196 k-points, with a search for the band edges over many further k-points): 10 s on 4 vCPUs (AMD EPYC).", "Together these used 21 vCPU-minutes."]}}